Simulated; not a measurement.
{"formula": "Ca5(BO3)3F", "space_group": "Cm", "property": "relaxed structure and ground state", "method": {"name": "LDA", "program": "dft", "in_general": "The crystal is relaxed with density functional theory in a plane-wave PAW code, using LDA, the local density approximation, with spin. DFT starts from a learned potential's guess (PET-MAD or PET-OMat) where that lies near the starting structure, and from the starting structure too where the guess goes far. A few collinear magnetic orders are tried wherever a moment survives, and the relaxation keeps the starting symmetry unless such an order lowers it. All this is at 0 K, for perfectly ordered crystals, without zero-point energy, spin–orbit coupling, a Hubbard U or long-range dispersion forces.", "caveats": ["Its PAW files were made for PBE, and in tests two programs' LDA formation energies typically differed by 0.01 eV per atom, and by 0.02 in oxides."]}, "values": {"volume_Å3_per_atom": 11.93, "density_g_per_cm3": 3.06, "formation_energy_eV_per_atom": -3.313, "band_gap_eV": 4.34, "least_direct_gap_eV": 4.34, "magnetic_order": "none"}, "structure": {"cell": {"a": 8, "b": 15.774, "c": 3.463, "beta": 100.55}, "sites": [["Ca", "2a", 0, 0, 0], ["Ca", "4b", 0.114, 0.3827, 0.2954], ["Ca", "4b", 0.2377, 0.1784, 0.6393], ["B", "2a", 0.3553, 0, 0.6774], ["B", "4b", 0.4218, 0.304, 0.0533], ["O", "2a", 0.1818, 0, 0.5852], ["O", "4b", 0.0606, 0.1446, 0.0635], ["O", "4b", 0.265, 0.3271, 0.8478], ["O", "4b", 0.4342, 0.2274, 0.2441], ["O", "4b", 0.4435, 0.0751, 0.7247], ["F", "2a", 0.7966, 0, 0.3963]], "relaxed_in": "LDA", "starting_structure": "a measured one from the Crystallography Open Database", "before_relaxation": {"space_group": "Cm", "cell": {"a": 8.129, "b": 16.051, "c": 3.539, "beta": 100.94}, "sites": [["Ca", "2a", 0, 0, 0], ["Ca", "4b", 0.1125, 0.3825, 0.2958], ["Ca", "4b", 0.2343, 0.1782, 0.6337], ["B", "2a", 0.3556, 0, 0.674], ["B", "4b", 0.42, 0.3043, 0.047], ["O", "2a", 0.1826, 0, 0.581], ["O", "4b", 0.0566, 0.1439, 0.055], ["O", "4b", 0.263, 0.3278, 0.843], ["O", "4b", 0.4359, 0.2293, 0.235], ["O", "4b", 0.444, 0.0737, 0.722], ["F", "2a", 0.7952, 0, 0.388]]}}, "measured": ["Measured at an unlisted temperature: a = 8.129 Å, b = 16.051 Å, c = 3.539 Å and β = 100.94° (Acta Crystallographica C 45, 1861, 1989; COD 2018872). The relaxed volume is 5.2% smaller. In the measured cell, the relaxed fractional coordinates put every atom within 0.05 Å of its measured place."], "notes_on_the_results": {"notes": ["Relaxed Ca₅(BO₃)₃F: space group Cm, 18 atoms in the primitive cell, 11.93 Å³ per atom, 3.06 g/cm³", "Neighbours: Ca1 has 4 O (1 at 2.22, 1 at 2.27 and 2 at 2.33 Å) and 2 F at 2.31 and 2.40 Å [CaO₄F₂ octahedron, angles 80 to 101°]. Ca2 has 5 O (2 at 2.24, 2 at 2.29 and 1 at 2.31 Å) and 1 F at 2.34 Å [CaO₅F octahedron, angles 80 to 99°]. Ca3 has 8 O (6 at 2.28 to 2.50 and 2 at 2.85 to 2.96 Å). B1 and B2 have 3 O at 1.37 Å. O1 has 1 B at 1.37 Å and 4 Ca (1 at 2.22, 1 at 2.27 and 2 at 2.85 Å). O2, O3 and O5 have 1 B at 1.37 Å and 3 Ca at 2.24 to 2.45 Å. O4 has 1 B at 1.37 Å and 4 Ca (3 at 2.24 to 2.50 and 1 at 2.96 Å). F has 4 Ca (1 at 2.31, 2 at 2.34 and 1 at 2.40 Å). The shortest Ca–B distance is 2.72 Å and Ca–Ca 3.46 Å.", "Formation energy: −3.313 eV per atom, from fcc Ca (space group Fm-3m), α-rhombohedral B (space group R-3m), O₂ molecules and F₂ molecules.", "Magnetism: no moments survive from a start with parallel spins.", "Band gap (LDA): 4.34 eV, direct, at Γ."]}, "run_times": {"this_calculation": ["LDA single point, 2 runs (18 atoms): 18 s (192 k-points) and 24 s (48 k-points, spin-polarised) on 4 vCPUs (AMD EPYC).", "LDA relaxation (18 atoms, 48 k-points, 5 steps): 11 s on 4 vCPUs (AMD EPYC).", "LDA single point with band energies (18 atoms, 48 k-points, bands at 96 k-points): 33 s on 16 vCPUs (Intel Xeon).", "LDA single point with band energies (18 atoms, 48 k-points, bands at 5 k-points): 7 s on 4 vCPUs (AMD EPYC).", "Together these used 13 vCPU-minutes."]}}